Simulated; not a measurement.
{"formula": "RhPSe", "space_group": "P2_13", "property": "point defect", "of": {"defect": "As on Se's site"}, "method": {"name": "r²SCAN supercell at one k-point, searched from several starting structures in PBEsol, corrected for its size, and set against HSE06's band edges", "program": "VASP 6.6.1, with our DFT code for the band edges and the permittivity, and pydefect 0.10.1 for the correction", "known_error": "Twenty-four acceptors' levels were 0.26 eV from measured ones on average, and mostly too deep; formation energies were 0.5 eV off for Schottky and Frenkel pairs, nearly all in halides, and a like calculation of neutral oxygen vacancies was 0.8 eV off."}, "notes": ["Charges from +1 to −1 were calculated, in a supercell of 48 atoms whose images lie 10.1 Å apart. There, at one mean-value k-point, away from Γ, VASP relaxed eight defect structures with PBEsol, and then, with r²SCAN, the best at each charge that the defect held. A relaxation stops, often at its first step in the second functional, once it is predicted to gain under 4 meV more in the first or 8 meV in the second, and that gain is counted. One that runs out of steps may have up to 50 meV left. The size correction (after Kumagai and Oba) uses a static permittivity of 20.", "This method can miss carriers that trap themselves on low-spin Co in its oxides, so it may miss one on Rh here, and a shallow level may in truth be deep.", "Only the nearest neighbours are listed, so longer bonds may be left out.", "The remaining notes are on the crystal's structure and ground state.", "A real form can lie above another if it is made at high pressure or temperature. DFT can also misrank two forms, as r²SCAN puts rutile above anatase, and hcp Co above bcc.", "The gap in r²SCAN is typically 20 to 30% too narrow, by our tests."], "structure": {"cell": {"a": 5.826}, "sites": [["Rh", "4a", 0.0138, 0.0138, 0.0138], ["P", "4a", 0.6135, 0.6135, 0.6135], ["Se", "4a", 0.3847, 0.3847, 0.3847]], "relaxed_in": "r²SCAN", "starting_structure": "a calculated one from the Materials Project"}, "values": {"host_band_gap_eV": 1.85, "stable_charges": [0, -1], "transition_levels": [{"charges": "0/-1", "above_valence_band_eV": 0.01, "below_conduction_band_eV": 1.84, "kind": "shallow acceptor"}], "formation_energy_with_fermi_level_at_valence_band_top_eV": {"0": 1.2, "-1": 1.21}, "formation_energy_with_fermi_level_in_mid_gap_eV": 0.28, "growth_for_these_energies": {"favours_the_defect": "most", "chemical_potentials_from_elements_at_0_K_eV": {"As": -0.26, "Se": -0.44}, "in_equilibrium_with": ["solid RhP₂ from the Materials Project", "solid RhAsSe from Alexandria"]}}, "ground_state": {"method": "r²SCAN", "program": "our DFT code", "energy_above_hull_meV_per_atom": 20, "magnetic_order": "none"}, "notes_on_the_results": {"notes": ["Aligned by the mean electrostatic potential, HSE06's valence-band top lies 0.29 eV below r²SCAN's, and its conduction-band bottom 0.18 eV above r²SCAN's, whose gap is 1.38 eV with the supercell's settings. Unless it is said below, a deep level stays put while those edges move, so its depth changes by that edge's shift.", "The level (0/−1) is shallow: no deeper state of its hole was found by a search that began in PBEsol, and a hydrogen-like model with a calculated band mass of 0.4 free-electron masses binds it by roughly 0.013 eV.", "At a charge of −1, it has 1 P at 2.30 Å and 3 Rh at 2.50 Å, where Se had 1 P at 2.31 Å and 3 Rh at 2.51 Å.", "With the Fermi level less than 0.64 eV below the conduction-band bottom its energy is below zero, so it would form until it had pushed the Fermi level back.", "The remaining notes are on the crystal's structure and ground state.", "The crystal lies 20 meV per atom above another structure of this formula, one from Alexandria in space group Pca2_1."]}, "run_times": {"this_property": ["Our DFT code, r²SCAN single point (12 atoms, 54 k-points): 7 s on 4 vCPUs (AMD EPYC).", "Our DFT code, HSE06 single point with band energies (12 atoms, 5×5×5 k-mesh, bands at 3 k-points): 1.7 min on 16 vCPUs (AMD EPYC).", "Our DFT code, r²SCAN single point with band energies (12 atoms, 5×5×5 k-mesh, bands at 4 k-points): 11 s on 4 vCPUs (AMD EPYC).", "Our DFT code, r²SCAN DFPT Γ-point phonons, permittivity and Born charges with their ground state (12 atoms, 5×5×5 k-mesh, further k-points of its own for the field's response): 39 s on 16 vCPUs (AMD EPYC).", "pydefect, finite-size charge corrections, 7 runs: 2 to 3 s each on 4 vCPUs, summing to 15 s.", "Its runs, timed or not, include those on the perfect crystal, and any on an element, but not those behind its hull of competing phases."]}}